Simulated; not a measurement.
{"property": "energy of a planar fault in a random alloy", "host": "ZnO", "host_structure": "wurtzite", "alloy": "Zn(1−x)Mg(x)O at x = 0.083", "fault": "I2 stacking fault on (0 0 0 1)", "series": ["The I2 stacking fault on (0 0 0 1) in wurtzite Zn(1−x)Mg(x)O", "The I2 stacking fault on (0 0 0 1) in wurtzite ZnO with a guest on a twelfth of the sites of Zn"], "definition": "The energy is the excess over the same cell before it slips, for each unit of area. It's the mean over six planes, each slipped in turn in its three directions, with no atoms changing places, and so with no segregation. The alloy is taken as random, in the host's structure, and needn't be stable so.", "method": "r²SCAN, with plane waves and PAW, in a leaning periodic cell of 144 atoms with no vacuum, and one fault in its 16 Å. The cell is a special quasirandom one of our own making, with as many guests in each plane, annealed so that their pairs, and the changes in those on slipping, are near a random alloy's. Its volume and c/a and atoms were relaxed. After each slip the atoms and the cell's height relaxed again. The plane waves faded out smoothly about a cutoff of 540 eV, with Gaussian smearing of 0.02 eV, and energies are taken to zero width. It was relaxed on 2×2×1 k-points, and its energy is on 3×3×2. The DFT code's search for lower electronic states ran on each final structure, and included magnetic ones. HSE06 and PBEsol repeated every slip as single points on r²SCAN's structures, at 510 and 510 eV. The structures were scaled by 0.999 for PBEsol, which brings the pure host to that functional's own volume. HSE06 took the coarser mesh, and its energies add r²SCAN's change from that to the finer one. There is no spin–orbit coupling, and no vibration or temperature. r²SCAN took 3 such cells, from different seeds, and the energy is their mean. The other methods took the first alone, and add r²SCAN's change from that to the mean. The details below are the first's.", "known_errors": "The changes from the pure host missed their check against six measured alloys, of Cu, Ag, Ni and Ge. All fell, as measured, but five fell too far, and the median error was 91% (19 mJ/m²). In Cu that can take the energy below zero, where the measured ones stay positive. The one semiconductor was GeSi, whose measured change is within its own error. Real alloys needn't be random. Denser k-meshes moved three metallic alloys' energies by about 2 mJ/m² or less, which is up to a third of a small one. Six pure metals in this short cell were within 3 mJ/m² of their own records, which is 16% for Ag. Dilute cells from different seeds can be alike, and then understate the error.", "fault_energy_mJ_per_m2": {"r2SCAN": 76.6, "HSE06": 90.0, "PBEsol": 61.5}, "agreement": "The methods agree on the sign. They span 28.5, or 37% of their mean size.", "by_cell_r2SCAN_mJ_per_m2": [76.6, 76.6, 76.7], "by_slip_mJ_per_m2": {"r2SCAN": [76.9, 77.0, 76.8, 77.3, 76.2, 77.2, 76.5, 76.6, 75.5, 76.1, 76.2, 76.4, 76.2, 77.6, 76.2, 76.2, 77.6, 76.2], "HSE06": [90.1, 90.2, 90.1, 90.6, 89.3, 90.5, 89.9, 90.0, 88.6, 89.6, 89.6, 89.8, 89.6, 91.1, 89.6, 89.6, 91.0, 89.5], "PBEsol": [61.7, 61.9, 61.6, 62.1, 60.7, 62.0, 61.2, 61.4, 59.9, 60.9, 61.0, 61.2, 61.1, 62.8, 61.1, 61.1, 62.8, 61.1]}, "standard_deviation_of_single_slips_r2SCAN_mJ_per_m2": 0.6, "at_the_fault_r2SCAN": {"on_the_coarser_mesh_mJ_per_m2": 77.0, "expansion_along_the_normal_ang": 0.028, "bonds_across_a_plane": {"Mg–O": {"count": 3.0, "mean_ang": 1.966}, "O–Zn": {"count": 33.0, "mean_ang": 1.974}}}, "before_the_slip_r2SCAN": {"a_ang": 3.237, "c_ang": 5.206, "a_over_the_host's": 1.0005, "bonds_in_the_cell": {"Mg–O": {"count": 24.0, "mean_ang": 1.964}, "O–Zn": {"count": 264.0, "mean_ang": 1.973}}, "mean_bader_charges_e": {"Zn": 1.29, "Mg": 1.74, "O": -1.33}, "cell_ang": [[9.711, -5.607, 0.0], [0.0, 11.214, 0.0], [0.0, 0.0, 15.619]], "atoms_ang": ["Zn 1.628 0.934 0.315", "Zn 3.240 3.737 0.314", "Zn 4.856 0.925 0.318", "Zn 6.476 3.729 0.305", "Zn 8.091 0.930 0.310", "Zn -0.004 9.339 0.309", "Zn 1.619 6.543 0.313", "Zn 3.241 -1.865 0.315", "Zn 4.850 6.547 0.305", "Zn 6.460 -1.868 0.315", "Mg 8.082 -4.678 0.300", "Zn 0.004 3.742 0.326", "O 1.617 0.934 2.294", "O 3.236 3.734 2.292", "O 4.858 0.929 2.295", "O 6.473 3.737 2.285", "O 8.092 0.938 2.289", "O 0.001 9.348 2.290", "O 1.620 6.546 2.290", "O 3.243 -1.869 2.292", "O 4.857 6.541 2.286", "O 6.473 -1.871 2.294", "O 8.101 -4.670 2.269", "O 0.000 3.728 2.310", "Zn 3.238 1.861 2.918", "Zn 4.855 4.672 2.911", "Zn 6.474 1.871 2.916", "Zn 8.087 4.681 2.908", "Zn 0.000 7.480 2.915", "Zn 1.626 -0.935 2.914", "Zn 3.241 7.476 2.916", "Zn 4.859 -0.937 2.931", "Zn 6.483 -3.749 2.912", "Zn 8.091 -0.928 2.916", "Mg -0.001 1.855 2.912", "Zn 1.621 4.679 2.916", "O 3.231 1.871 4.899", "O 4.859 4.677 4.890", "O 6.471 1.874 4.894", "O 8.094 4.674 4.887", "O -0.001 7.472 4.893", "O 1.616 -0.933 4.896", "O 3.240 7.478 4.894", "O 4.854 -0.932 4.911", "O 6.482 -3.737 4.892", "O 8.100 -0.938 4.897", "O 0.003 1.879 4.880", "O 1.613 4.670 4.896", "Zn 1.606 0.935 5.530", "Zn 3.240 3.748 5.511", "Zn 4.851 0.946 5.527", "Zn 6.477 3.744 5.517", "Zn 8.085 0.931 5.514", "Zn -0.003 9.341 5.515", "Zn 1.624 6.539 5.513", "Zn 3.229 -1.870 5.527", "Zn 4.863 6.546 5.517", "Zn 6.480 -1.867 5.521", "Zn 8.108 -4.672 5.518", "Mg 0.002 3.735 5.514", "O 1.619 0.935 7.512", "O 3.238 3.745 7.493", "O 4.857 0.928 7.505", "O 6.476 3.744 7.496", "O 8.089 0.931 7.495", "O -0.005 9.342 7.494", "O 1.615 6.538 7.494", "O 3.244 -1.866 7.505", "O 4.857 6.547 7.496", "O 6.469 -1.865 7.503", "O 8.097 -4.671 7.496", "O 0.002 3.737 7.481", "Zn 3.248 1.880 8.121", "Zn 4.856 4.679 8.119", "Zn 6.472 1.876 8.116", "Zn 8.094 4.676 8.126", "Zn -0.004 7.472 8.117", "Zn 1.616 -0.947 8.122", "Zn 3.230 7.475 8.116", "Mg 4.857 -0.934 8.123", "Zn 6.481 -3.735 8.120", "Zn 8.098 -0.943 8.121", "Zn -0.004 1.879 8.135", "Zn 1.613 4.669 8.125", "O 3.231 1.867 10.101", "O 4.858 4.675 10.097", "O 6.477 1.872 10.097", "O 8.096 4.678 10.105", "O -0.001 7.472 10.096", "O 1.617 -0.928 10.103", "O 3.235 7.472 10.097", "O 4.853 -0.933 10.096", "O 6.476 -3.737 10.102", "O 8.092 -0.935 10.100", "O 0.004 1.866 10.110", "O 1.617 4.667 10.101", "Mg 1.619 0.935 10.718", "Zn 3.244 3.737 10.721", "Zn 4.856 0.944 10.724", "Zn 6.477 3.741 10.723", "Zn 8.092 0.934 10.725", "Zn 0.005 9.339 10.719", "Zn 1.617 6.536 10.722", "Zn 3.229 -1.875 10.725", "Zn 4.855 6.543 10.724", "Zn 6.473 -1.868 10.731", "Zn 8.092 -4.665 10.738", "Zn -0.006 3.735 10.729", "O 1.622 0.933 12.689", "O 3.237 3.740 12.701", "O 4.853 0.929 12.703", "O 6.472 3.739 12.701", "O 8.088 0.929 12.704", "O 0.000 9.340 12.700", "O 1.614 6.538 12.701", "O 3.240 -1.865 12.704", "O 4.853 6.546 12.702", "O 6.468 -1.864 12.707", "O 8.099 -4.672 12.722", "O 0.003 3.733 12.709", "Zn 3.238 1.871 13.326", "Zn 4.854 4.676 13.327", "Zn 6.467 1.870 13.322", "Zn 8.093 4.662 13.329", "Zn -0.005 7.471 13.327", "Zn 1.616 -0.935 13.327", "Zn 3.227 7.480 13.322", "Mg 4.853 -0.933 13.317", "Zn 6.473 -3.731 13.328", "Zn 8.095 -0.944 13.331", "Zn 0.019 1.868 13.350", "Zn 1.620 4.672 13.331", "O 3.242 1.868 15.305", "O 4.857 4.673 15.306", "O 6.471 1.862 15.302", "O 8.091 4.673 15.307", "O -0.002 7.472 15.305", "O 1.617 -0.935 15.306", "O 3.233 7.480 15.302", "O 4.852 -0.934 15.286", "O 6.474 -3.739 15.308", "O 8.091 -0.941 15.312", "O -0.005 1.865 15.329", "O 1.620 4.672 15.310"]}, "run_times": ["r²SCAN relaxation of the perfect crystal, in the DFT code (4 atoms): 13 s on 8 vCPUs (AMD EPYC).", "r²SCAN relaxation and single point of the perfect alloy, in the DFT code, 3 runs (144 atoms): 537 to 3,392 s each on 16 vCPUs (AMD EPYC, Intel Xeon).", "r²SCAN relaxation and single point of the alloy, slipped on one plane, in the DFT code, 54 runs (144 atoms): 318 to 3,187 s each on 16 vCPUs (AMD EPYC, AMD EPYC 9755, Intel Xeon, Intel Xeon 6975P-C).", "HSE06 single points on r²SCAN's structures, in the DFT code (144 atoms): 214 s on one H100.", "PBEsol search for the perfect crystal's volume, in the DFT code (4 atoms): 4 s on 8 vCPUs (AMD EPYC).", "PBEsol single points on r²SCAN's structures, in the DFT code, 19 runs (144 atoms): 218 to 1,209 s each on 16 vCPUs (AMD EPYC, AMD EPYC 9755, Intel Xeon, Intel Xeon 6975P-C)."]}